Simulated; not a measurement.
{"formula": "Ca2Sc4Sb3O2", "space_group": "I4/mmm", "property": "Bader charges", "method": {"name": "r²SCAN, with Bader's analysis of the density", "program": "our DFT code", "known_error": "In our tests on over 100 crystals, our DFT code's and VASP's mean charges of an element differed by 0.01 e in the median, and by about 0.3 e at most, in perchlorates, where our DFT code's match a calculation with all the electrons."}, "notes": ["A Bader charge is not an oxidation state: in a salt it's usually smaller, and in an alloy it also counts how the atoms share the space.", "Our own script averages the atoms' charges, and gives any maximum of the density on a bond between two like atoms of a non-metal or metalloid to those atoms.", "Electrons between the atoms, as in an electride, count as an atom's unless the density has a maximum there.", "The values leave out spin–orbit coupling."], "caution": "The crystal's structure or ground state is in some doubt; see the notes after the results.", "values": {"mean_charges_e": {"Ca": 1.41, "Sc": 1.53, "Sb": -1.98, "O": -1.5}, "mean_basin_volumes_Å3": {"Ca": 14.3, "Sc": 11.7, "Sb": 43.3, "O": 14.7}}, "structure": {"cell": {"a": 4.394, "c": 24.333}, "sites": [["Ca", "4e", 0, 0, 0.3068], ["Sc", "8g", 0, 0.5, 0.0816], ["Sb", "2a", 0, 0, 0], ["Sb", "4e", 0, 0, 0.1718], ["O", "4e", 0, 0, 0.4089]], "relaxed_in": "r²SCAN", "starting_structure": "a calculated one from the Alexandria database"}, "ground_state": {"method": "r²SCAN", "program": "our DFT code", "energy_above_hull_meV_per_atom": 43, "magnetic_order": "ferromagnetic", "kind_of_order_is_decided_in_this_method": false}, "notes_on_the_results": {"notes": ["The remaining notes are on the crystal's structure and ground state.", "The magnetic order is undecided, since the lowest states are too close to rank with confidence. DFT often gives a metal weak moments that the real one lacks, so this one's may not be real."]}, "run_times": {"this_property": ["Our DFT code, r²SCAN single point with Bader charges (11 atoms, 400 k-points, spin-polarised): 30 s on 16 vCPUs (AMD EPYC)."]}}